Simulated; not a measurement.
{"formula": "La2Ir3Pd2B4", "space_group": "Fmmm", "property": "Mössbauer parameters", "of": {"nucleus": "193Ir"}, "method": {"name": "r²SCAN", "program": "dft", "known_error": "These runs use's own PAW data, which differ from the ground state's."}, "notes": ["Spin–orbit coupling is left out, which can move the gradients at and beside Ir. In our tests it moved some heavy elements' by next to nothing, and Bi's in Bi₂Se₃ by over half.", "Where the asymmetry is near 1, the signs and Vzz's axis say little."], "structure": {"cell": {"a": 5.462, "b": 10.527, "c": 11.259}, "sites": [["La", "8i", 0, 0, 0.3531], ["Ir", "4a", 0, 0, 0], ["Ir", "8f", 0.25, 0.25, 0.25], ["Pd", "8e", 0.25, 0.25, 0], ["B", "16m", 0, 0.1541, 0.1362]], "relaxed_in": "r²SCAN", "starting_structure": "a calculated one from the Open Quantum Materials Database"}, "values": {"sites": {"Ir1": {"isomer_shift_mm_per_s": 0.53, "quadrupole_splitting_mm_per_s": 3.92, "Vzz_1e21_V_per_m2": 22.0, "asymmetry": 1.0}, "Ir2": {"isomer_shift_mm_per_s": 0.92, "quadrupole_splitting_mm_per_s": -1.52, "Vzz_1e21_V_per_m2": -9.06, "asymmetry": 0.75, "Vzz_axis": "along a"}}, "mean_isomer_shift_mm_per_s": 0.79}, "ground_state": {"method": "r²SCAN", "program": "dft", "energy_above_hull_meV_per_atom": 99, "magnetic_order": "none"}, "notes_on_the_results": {"notes": ["The parameters are for atoms at rest. Velocities are for the γ ray of 73 keV. The splitting has the sign of eQVzz, for the ground level's tabulated quadrupole moment Q of +751 mb (Stone, IAEA, INDC(NDS)-0833, 2021). A site's number counts its element's sites in the structure's order.", "At Ir1 the asymmetry is so near 1 that the quadrupole splitting and Vzz have no sign.", "By Löwdin's projections in the DFT code, Ir1's d orbitals hold 7.88 electrons, and dxy + dx²−y² − (dxz + dyz)/2 − dz² is +0.16, with z along the axis of Vzz; Ir2's d orbitals hold 7.76 electrons, and dxy + dx²−y² − (dxz + dyz)/2 − dz² is +0.16, with z along the axis of Vzz. These counts move charge from anions to cations, so they compare only between sites with like neighbours, and to about 0.03 electron. A positive imbalance makes Vzz more positive, but uneven p orbitals, which aren't counted, often outweigh it.", "The isomer shift is against Ir metal, from the density at the nucleus by a straight line that is fitted to the measured shifts of 7 sites. So few sites make the known error itself unsure, and five of them are complex ions, which we calculated in salts of our own choice."]}, "run_times": {"this_property": ["r²SCAN single point with electric field gradients (11 atoms, 1,215 k-points): 96 s on 4 vCPUs (Intel Xeon).", "r²SCAN single point with electric field gradients on a coarser k-mesh as a check (11 atoms, 640 k-points): 43 s on 4 vCPUs (Intel Xeon).", "r²SCAN single point (11 atoms, 640 k-points): 21 s on 16 vCPUs (Intel Xeon).", "Together these used 15 vCPU-minutes."]}}